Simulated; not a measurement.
{"material": "amorphous Zr₀.₇Si₀.₃O₂ on monolayer WSe₂", "family": "amorphous insulators on monolayer channels", "design": {"channel": "WSe2", "host": "Zr", "guest": "Si", "share": 0.3, "nitrogen": 0}, "what": "one periodic stack of amorphous Zr₀.₇Si₀.₃O₂ and monolayer WSe₂, with two interfaces", "formula": "W12Zr28H8O84Se24Si12", "method": "A stack is periodic, with one perfect trigonal prismatic sheet of 12 formula units between the two faces of a film of the insulator. The film was melted and quenched alone by the learned potential PET-MAD, with every mass set to 25 u, and four hydrogens on each face, which extra anions balance (two H₂O in an oxide). Restraints kept it within 21 Å, the anions apart, and each hydrogen on an anion near its face. That potential, with D3's dispersion, laid the sheet on the film and set the stack's height. Then r²SCAN+rVV10 relaxed its atoms for up to about eight steps at Γ, and r²SCAN at one other k-point lined up the sheet and the film's middle by the potentials at their atoms. The insulator's edges are medians over 6 cells of the glass alone, which PET-MAD quenched and r²SCAN relaxed. They are from PBE0 with 1/ε∞ of exact exchange, in one snapshot of PET-MAD's zero-point and 300 K vibrations. The sheet is cut from the 2H crystal, as r²SCAN+rVV10 relaxes that. Its edges are the free sheet's in HSE06, each moved as spin–orbit coupling moves r²SCAN's. The code is our DFT code, but for the crystal, the spin–orbit shifts and the glass's ε∞, which are VASP's.", "check_against_measurements": {"summary": "This method failed its check, against 20 barriers for holes by photoemission on MoS₂ and WS₂ of one or more layers. A change of insulator was 1.31 eV off (root mean square), where 0.5 was allowed and predicting no change gives 1.28. The values were 1.0 eV off, and the worst, one each of TiO₂ and ZnO, 2.5 eV. Three changes of channel on silica were 0.95 eV off, against 0.57. Six conduction edges by internal photoemission were from 0.4 eV too low to 1.4 eV too high. These figures are from before hydrogen was tethered to the anions in the melt. The channel's gap, which the barrier for electrons subtracts, is unchecked, as are the density, the permittivity and the bonds.", "properties": {}}, "caveats": ["The barriers rest on the dipoles of the film's faces, which the potential and the assumed amount of hydrogen set, and the standard errors leave that out. The potential feels no long-range field, and nothing keeps a film unpolarised. So a stack's barriers are for the film's middle, between faces whose own can differ by 2 eV. An insulator that is grown on a sheet may meet it quite differently, and its screening of the sheet's gap isn't included.", "A stack has a gap if r²SCAN gives it over 0.3 eV at its one k-point. The others are averaged in, and the mean is unsound if they are the majority.", "By our own rule, a cell is partly crystallised if its cations' strongest Bragg peak is over half a perfect crystal's. Glassy ones have 0.15 to 0.4 of it, and some lie between.", "The hybrid's gaps of these glasses can miss those of real films by about 2 eV either way. Silica's is 9.9 eV against a measured 8.9 (Afanas'ev and Stesmans, 2000).", "The quick quench leaves defects in some films, such as molecules of water, or silicon with under four anions."], "this_stack": {"electron_barrier_ev": 1.287, "hole_barrier_ev": 3.177, "r2scan_gap_at_one_k_point_ev": 2.304}, "mean_of_all_stacks": {"electron_barrier_ev": 1.121, "hole_barrier_ev": 3.341, "percent_with_a_gap": 100.0}, "partly_crystallised": false, "strongest_bragg_peak_of_the_cations": 0.224, "closest_pair_across_without_hydrogen": {"atoms": "Se–O", "angstrom": 3.06}, "hydrogens_on_no_anion": 0, "oxygens_with_two_or_more_hydrogens": 1, "silicons_with_under_four_anions": 0, "quench_ps": 14.1, "structure_from_learned_potential": {"lattice_angstrom": [[11.424, 0.0, 0.0], [-5.712, 9.894, 0.0], [0.0, 0.0, 25.511]], "sites_fractional": [["W", 0.1564, 0.6546, 0.0539], ["Se", 0.823, 0.3215, 0.9887], ["Se", 0.822, 0.3193, 0.1189], ["W", 0.3222, 0.9871, 0.0535], ["Se", 0.9895, 0.6544, 0.9894], ["Se", 0.99, 0.6551, 0.1193], ["W", 0.1562, 0.1542, 0.0538], ["Se", 0.823, 0.8199, 0.9884], ["Se", 0.8226, 0.8212, 0.1188], ["W", 0.322, 0.487, 0.0538], ["Se", 0.9902, 0.1548, 0.9884], ["Se", 0.9885, 0.1535, 0.1187], ["W", 0.488, 0.8206, 0.0531], ["Se", 0.1559, 0.4875, 0.9886], ["Se", 0.1559, 0.4874, 0.119], ["W", 0.489, 0.3203, 0.0538], ["Se", 0.1561, 0.9879, 0.9883], ["Se", 0.1567, 0.988, 0.1192], ["W", 0.6564, 0.6541, 0.0539], ["Se", 0.323, 0.3208, 0.9887], ["Se", 0.3228, 0.321, 0.1191], ["W", 0.8229, 0.9872, 0.0531], ["Se", 0.4888, 0.6537, 0.9891], ["Se", 0.4891, 0.6546, 0.1186], ["W", 0.6556, 0.1535, 0.0533], ["Se", 0.3217, 0.8204, 0.988], ["Se", 0.323, 0.8214, 0.119], ["W", 0.8237, 0.4874, 0.0545], ["Se", 0.4893, 0.1544, 0.9882], ["Se", 0.4891, 0.1533, 0.1184], ["W", 0.9902, 0.8217, 0.0539], ["Se", 0.6575, 0.4867, 0.9896], ["Se", 0.6557, 0.4871, 0.119], ["W", 0.9894, 0.3208, 0.0538], ["Se", 0.6559, 0.9873, 0.9879], ["Se", 0.6548, 0.9854, 0.1173], ["Zr", 0.1597, 0.0803, 0.4614], ["Zr", 0.1172, 0.4162, 0.6388], ["O", 0.4667, 0.9888, 0.7386], ["Si", 0.3407, 0.0168, 0.6359], ["O", 0.2994, 0.3228, 0.8208], ["O", 0.1021, 0.2226, 0.4414], ["O", 0.9412, 0.2146, 0.3629], ["Zr", 0.7793, 0.4194, 0.702], ["O", 0.8976, 0.5986, 0.6698], ["Zr", 0.0625, 0.7614, 0.658], ["O", 0.2027, 0.106, 0.5456], ["Si", 0.3123, 0.4834, 0.5579], ["O", 0.5434, 0.6045, 0.6705], ["Si", 0.897, 0.741, 0.5451], ["O", 0.2352, 0.6324, 0.7829], ["Zr", 0.4479, 0.1824, 0.745], ["O", 0.8691, 0.5855, 0.5515], ["O", 0.2006, 0.3802, 0.5181], ["O", 0.3751, 0.0269, 0.5717], ["O", 0.1727, 0.381, 0.7068], ["O", 0.2243, 0.8762, 0.3065], ["O", 0.6238, 0.3208, 0.3882], ["O", 0.7584, 0.7526, 0.5343], ["Zr", 0.8464, 0.8713, 0.4595], ["Si", 0.384, 0.9594, 0.3155], ["O", 0.514, 0.5058, 0.8926], ["O", 0.6703, 0.2303, 0.5402], ["O", 0.9263, 0.5069, 0.871], ["O", 0.5032, 0.2669, 0.8128], ["O", 0.4878, 0.9738, 0.2687], ["O", 0.04, 0.9483, 0.3068], ["Zr", 0.3193, 0.7651, 0.7244], ["O", 0.5967, 0.4033, 0.7131], ["O", 0.0658, 0.3069, 0.7947], ["O", 0.4289, 0.1175, 0.3301], ["Zr", 0.4402, 0.1141, 0.4123], ["O", 0.9799, 0.0387, 0.5073], ["O", 0.6936, 0.1832, 0.3181], ["Zr", 0.7666, 0.5291, 0.4095], ["Zr", 0.6673, 0.4107, 0.5524], ["O", 0.7115, 0.52, 0.3251], ["O", 0.4212, 0.343, 0.3109], ["O", 0.2466, 0.5769, 0.5802], ["O", 0.0447, 0.2151, 0.5984], ["Zr", 0.5301, 0.4497, 0.8201], ["Zr", 0.7823, 0.2252, 0.6096], ["O", 0.6512, 0.0762, 0.6547], ["Si", 0.8895, 0.5724, 0.8205], ["O", 0.4182, 0.9192, 0.373], ["Zr", 0.3483, 0.7994, 0.5669], ["O", 0.2423, 0.0764, 0.7701], ["O", 0.4443, 0.1571, 0.6619], ["O", 0.8568, 0.2234, 0.4633], ["O", 0.3376, 0.8734, 0.6455], ["O", 0.9165, 0.496, 0.7693], ["O", 0.7166, 0.3583, 0.6258], ["Zr", 0.0465, 0.5739, 0.5351], ["O", 0.4415, 0.6846, 0.4299], ["O", 0.7134, 0.9303, 0.4626], ["O", 0.2055, 0.3352, 0.3501], ["O", 0.7292, 0.0892, 0.2261], ["O", 0.4582, 0.293, 0.5744], ["O", 0.9915, 0.735, 0.8214], ["O", 0.294, 0.1852, 0.3948], ["O", 0.8954, 0.4451, 0.3734], ["O", 0.1708, 0.8185, 0.7288], ["Zr", 0.349, 0.7838, 0.4361], ["Zr", 0.0378, 0.0381, 0.6162], ["O", 0.4892, 0.7638, 0.7181], ["O", 0.7163, 0.6859, 0.4222], ["O", 0.4572, 0.9105, 0.4989], ["Si", 0.0344, 0.5369, 0.4081], ["O", 0.6513, 0.4748, 0.4782], ["Zr", 0.0003, 0.2281, 0.5172], ["Zr", 0.8397, 0.9456, 0.7164], ["Zr", 0.1701, 0.2282, 0.7552], ["O", 0.3144, 0.4151, 0.614], ["Zr", 0.5794, 0.3179, 0.3087], ["Si", 0.3397, 0.3281, 0.3646], ["O", 0.7328, 0.0287, 0.7421], ["O", 0.9533, 0.5407, 0.4607], ["O", 0.6293, 0.5356, 0.5981], ["O", 0.482, 0.5572, 0.7725], ["Zr", 0.0839, 0.4638, 0.7573], ["Zr", 0.0754, 0.8912, 0.7718], ["O", 0.1556, 0.6877, 0.3926], ["O", 0.1329, 0.7273, 0.5855], ["O", 0.0132, 0.9563, 0.4089], ["O", 0.5999, 0.2382, 0.2405], ["Zr", 0.5309, 0.5847, 0.4568], ["O", 0.7132, 0.7643, 0.7438], ["Zr", 0.6692, 0.0615, 0.4983], ["O", 0.2418, 0.9516, 0.4302], ["O", 0.3429, 0.2873, 0.7111], ["O", 0.162, 0.5975, 0.6816], ["Si", 0.6276, 0.0702, 0.7185], ["O", 0.2269, 0.6916, 0.4979], ["O", 0.4362, 0.4421, 0.4063], ["Zr", 0.1, 0.8469, 0.3717], ["O", 0.9756, 0.388, 0.5654], ["Zr", 0.4736, 0.3933, 0.6516], ["O", 0.8047, 0.1027, 0.5558], ["O", 0.9679, 0.8491, 0.7084], ["O", 0.1881, 0.9915, 0.6422], ["O", 0.4603, 0.5692, 0.5316], ["O", 0.0348, 0.1001, 0.6887], ["O", 0.6634, 0.2224, 0.7359], ["O", 0.9264, 0.6894, 0.3756], ["O", 0.8016, 0.9, 0.6376], ["Si", 0.6289, 0.1195, 0.2609], ["Zr", 0.6408, 0.7285, 0.604], ["Si", 0.0853, 0.3013, 0.3914], ["O", 0.5141, 0.794, 0.5872], ["O", 0.9214, 0.3443, 0.672], ["O", 0.9796, 0.8046, 0.4919], ["Si", 0.5559, 0.671, 0.7294], ["O", 0.3949, 0.1695, 0.4833], ["Zr", 0.7886, 0.239, 0.3891], ["O", 0.9657, 0.8271, 0.5974], ["O", 0.735, 0.5364, 0.8181], ["O", 0.6119, 0.1133, 0.4291], ["O", 0.9837, 0.0236, 0.7868], ["Si", 0.3619, 0.1518, 0.5451], ["O", 0.1044, 0.4442, 0.4144], ["H", 0.0198, 0.016, 0.3196], ["H", 0.8093, 0.167, 0.2132], ["H", 0.782, 0.6035, 0.3109], ["H", 0.1094, 0.9879, 0.2803], ["H", 0.9911, 0.5736, 0.8945], ["H", 0.9491, 0.0487, 0.8165], ["H", 0.2611, 0.3725, 0.8368], ["H", 0.5815, 0.5961, 0.9021]]}, "structure_after_r2scan": {"lattice_angstrom": [[11.424, 0.0, 0.0], [-5.712, 9.894, 0.0], [0.0, 0.0, 25.511]], "sites_fractional": [["W", 0.1528, 0.6121, 0.0525], ["Se", 0.8181, 0.2793, 0.9866], ["Se", 0.8183, 0.278, 0.1172], ["W", 0.3179, 0.9452, 0.052], ["Se", 0.9858, 0.6131, 0.9882], ["Se", 0.9856, 0.6129, 0.1178], ["W", 0.1522, 0.1127, 0.0521], ["Se", 0.8182, 0.7784, 0.9866], ["Se", 0.8182, 0.7797, 0.1178], ["W", 0.3174, 0.4442, 0.0525], ["Se", 0.9855, 0.1125, 0.9865], ["Se", 0.9846, 0.112, 0.1174], ["W", 0.4846, 0.7796, 0.0524], ["Se", 0.1519, 0.4454, 0.9866], ["Se", 0.1513, 0.4448, 0.1179], ["W", 0.4847, 0.2783, 0.0523], ["Se", 0.1516, 0.946, 0.9866], ["Se", 0.1523, 0.9465, 0.1178], ["W", 0.6521, 0.6122, 0.0524], ["Se", 0.3189, 0.2792, 0.9865], ["Se", 0.3183, 0.2783, 0.118], ["W", 0.8179, 0.9454, 0.0518], ["Se", 0.484, 0.6126, 0.9881], ["Se", 0.4846, 0.6122, 0.1177], ["W", 0.6514, 0.1113, 0.0518], ["Se", 0.3181, 0.7788, 0.9867], ["Se", 0.3184, 0.7794, 0.118], ["W", 0.8178, 0.4451, 0.0527], ["Se", 0.4847, 0.112, 0.9864], ["Se", 0.4846, 0.1108, 0.1174], ["W", 0.9851, 0.7802, 0.0525], ["Se", 0.6519, 0.445, 0.9871], ["Se", 0.6509, 0.445, 0.118], ["W", 0.9851, 0.2789, 0.0519], ["Se", 0.651, 0.9449, 0.9862], ["Se", 0.6513, 0.9447, 0.1172], ["Zr", 0.1616, 0.0924, 0.4622], ["Zr", 0.1204, 0.4291, 0.6388], ["O", 0.4716, 0.0014, 0.74], ["Si", 0.3444, 0.0279, 0.6365], ["O", 0.3115, 0.3366, 0.8158], ["O", 0.1009, 0.2335, 0.4425], ["O", 0.9429, 0.2295, 0.3641], ["Zr", 0.7747, 0.4368, 0.7103], ["O", 0.9028, 0.609, 0.6751], ["Zr", 0.0617, 0.7743, 0.6593], ["O", 0.2071, 0.1207, 0.5469], ["Si", 0.3144, 0.4981, 0.5576], ["O", 0.5373, 0.6125, 0.6705], ["Si", 0.9, 0.7559, 0.5462], ["O", 0.2482, 0.6455, 0.7832], ["Zr", 0.4459, 0.1862, 0.7454], ["O", 0.8735, 0.6015, 0.5535], ["O", 0.2031, 0.3967, 0.5171], ["O", 0.3769, 0.0384, 0.572], ["O", 0.1747, 0.3831, 0.7051], ["O", 0.2247, 0.8859, 0.3082], ["O", 0.6221, 0.3314, 0.3887], ["O", 0.7606, 0.7645, 0.5348], ["Zr", 0.8478, 0.886, 0.4612], ["Si", 0.3844, 0.9713, 0.3164], ["O", 0.562, 0.5297, 0.8857], ["O", 0.6704, 0.2439, 0.5433], ["O", 0.8918, 0.4985, 0.8705], ["O", 0.5046, 0.2729, 0.8124], ["O", 0.4884, 0.9846, 0.2702], ["O", 0.0458, 0.9645, 0.3077], ["Zr", 0.3257, 0.7787, 0.7253], ["O", 0.5854, 0.409, 0.7152], ["O", 0.077, 0.3169, 0.7951], ["O", 0.426, 0.1287, 0.3307], ["Zr", 0.4427, 0.1276, 0.4129], ["O", 0.9818, 0.052, 0.5099], ["O", 0.691, 0.1944, 0.3194], ["Zr", 0.7653, 0.5411, 0.4103], ["Zr", 0.6732, 0.4262, 0.5551], ["O", 0.7109, 0.5312, 0.3265], ["O", 0.4225, 0.3553, 0.3124], ["O", 0.2495, 0.5917, 0.5798], ["O", 0.051, 0.229, 0.5978], ["Zr", 0.5391, 0.4596, 0.8136], ["Zr", 0.7862, 0.2436, 0.6132], ["O", 0.6578, 0.0889, 0.6566], ["Si", 0.8888, 0.5729, 0.8167], ["O", 0.4207, 0.9335, 0.3743], ["Zr", 0.3503, 0.8147, 0.567], ["O", 0.2414, 0.0814, 0.7705], ["O", 0.4511, 0.1658, 0.6624], ["O", 0.8572, 0.238, 0.465], ["O", 0.3404, 0.8845, 0.6461], ["O", 0.9344, 0.5001, 0.7711], ["O", 0.7192, 0.3751, 0.6307], ["Zr", 0.0494, 0.588, 0.5363], ["O", 0.4439, 0.6983, 0.4321], ["O", 0.7149, 0.9447, 0.4657], ["O", 0.2091, 0.3513, 0.3523], ["O", 0.7316, 0.1015, 0.2279], ["O", 0.4615, 0.3054, 0.5755], ["O", 0.9883, 0.7354, 0.8211], ["O", 0.2969, 0.2009, 0.397], ["O", 0.8948, 0.4573, 0.3756], ["O", 0.1715, 0.8263, 0.7291], ["Zr", 0.3499, 0.7967, 0.4366], ["Zr", 0.046, 0.0538, 0.6144], ["O", 0.4985, 0.7829, 0.7168], ["O", 0.7186, 0.7007, 0.424], ["O", 0.4574, 0.9252, 0.4988], ["Si", 0.0343, 0.5497, 0.4099], ["O", 0.6562, 0.4886, 0.4802], ["Zr", 0.0017, 0.2424, 0.5183], ["Zr", 0.8396, 0.9534, 0.7155], ["Zr", 0.1695, 0.2302, 0.7544], ["O", 0.3148, 0.4266, 0.613], ["Zr", 0.5796, 0.3285, 0.3085], ["Si", 0.3431, 0.3429, 0.3661], ["O", 0.737, 0.0396, 0.7445], ["O", 0.9551, 0.5547, 0.4626], ["O", 0.6313, 0.5478, 0.5994], ["O", 0.4804, 0.5721, 0.7725], ["Zr", 0.0987, 0.4745, 0.7564], ["Zr", 0.0749, 0.8961, 0.7736], ["O", 0.1554, 0.7002, 0.3938], ["O", 0.1339, 0.74, 0.5868], ["O", 0.0134, 0.9691, 0.4103], ["O", 0.5985, 0.2473, 0.2412], ["Zr", 0.5343, 0.5997, 0.4583], ["O", 0.7158, 0.7708, 0.7427], ["Zr", 0.6702, 0.0774, 0.5009], ["O", 0.2419, 0.9651, 0.4301], ["O", 0.3366, 0.2847, 0.7078], ["O", 0.1752, 0.6075, 0.6826], ["Si", 0.6341, 0.0833, 0.7203], ["O", 0.2278, 0.7066, 0.4985], ["O", 0.4428, 0.4581, 0.4071], ["Zr", 0.0995, 0.8587, 0.3722], ["O", 0.9779, 0.4018, 0.5668], ["Zr", 0.4706, 0.4029, 0.6519], ["O", 0.8079, 0.1213, 0.558], ["O", 0.9712, 0.8607, 0.7093], ["O", 0.1926, 0.0046, 0.6429], ["O", 0.4652, 0.585, 0.5337], ["O", 0.0324, 0.1064, 0.6874], ["O", 0.6681, 0.2353, 0.7373], ["O", 0.9261, 0.7018, 0.3773], ["O", 0.7927, 0.903, 0.6383], ["Si", 0.6293, 0.1298, 0.2615], ["Zr", 0.6371, 0.7381, 0.6037], ["Si", 0.087, 0.3152, 0.393], ["O", 0.516, 0.8109, 0.5861], ["O", 0.9286, 0.3573, 0.6728], ["O", 0.9853, 0.8222, 0.4937], ["Si", 0.5573, 0.6834, 0.7289], ["O", 0.3972, 0.1812, 0.4841], ["Zr", 0.7885, 0.2506, 0.39], ["O", 0.9665, 0.8409, 0.599], ["O", 0.7424, 0.5343, 0.7934], ["O", 0.6134, 0.1257, 0.4306], ["O", 0.9836, 0.0293, 0.7865], ["Si", 0.3663, 0.1651, 0.5457], ["O", 0.1054, 0.4578, 0.416], ["H", 0.0171, 0.0275, 0.3183], ["H", 0.7983, 0.1744, 0.2064], ["H", 0.7763, 0.6128, 0.3094], ["H", 0.1122, 0.0038, 0.2802], ["H", 0.8962, 0.5446, 0.9027], ["H", 0.9486, 0.052, 0.8168], ["H", 0.2757, 0.3912, 0.8294], ["H", 0.556, 0.6086, 0.8929]]}, "definitions": "The barrier for holes is the channel's valence edge less the insulator's, and that for electrons is the insulator's conduction edge less the channel's. By our own rule, the glass's valence edge passes over one filled level for every 20 anions, which in oxides usually puts it 0.2 to 0.7 eV under the highest, and with nitrogen can put it further. Its conduction edge passes over up to as many empty levels that are spread over fewer than ten atoms.", "run_times": ["r²SCAN and HSE06 on the channel in our DFT code, 2 runs (3 to 12 atoms): 24 to 45 s each on 16 vCPUs (AMD EPYC, Intel Xeon).", "melt, quench and vibrations of the glass with PET-MAD, 6 runs (102 atoms): 1,764 to 1,959 s each on 4 vCPUs (AMD EPYC).", "r²SCAN relaxation of the glass in our DFT code, 6 runs (102 atoms): 129 to 312 s each on 16 vCPUs (AMD EPYC, Intel Xeon).", "levels of the glass in our DFT code, once with HSE06 and twice with dielectric-dependent PBE0, 6 runs (102 atoms): 191 to 314 s each on 16 vCPUs (AMD EPYC, Intel Xeon).", "melt and quench of the film with PET-MAD, 16 runs (132 atoms): 923 to 4,598 s each on 4 vCPUs (AMD EPYC, Intel Xeon).", "relaxation of the sheet on the film with PET-MAD and D3, 16 runs (168 atoms): 529 to 908 s each on 4 vCPUs (AMD EPYC).", "r²SCAN+rVV10 relaxation of the stack in our DFT code, 16 runs (168 atoms): 75 to 250 s each on 16 vCPUs (AMD EPYC, Intel Xeon)."]}